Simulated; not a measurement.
{"formula": "RuIn3", "space_group": "P4_2/mnm", "property": "effective masses", "method": {"name": "r²SCAN without spin–orbit coupling or phonons, as the bare bands' conductivity masses, averaged over each edge's carriers at 300 K", "program": "The DFT code and BoltzTraP2 26.3.1", "known_error": "We have no test on the edges of a gap that may lie between d levels, whose masses depend strongly on the functional."}, "notes": ["A carrier's mass is the harmonic mean over directions.", "The distance to the next band is the least at one k-point, among the states within 0.1 eV of the edge.", "Coordinates of k are in the reciprocal axes of the conventional cell.", "The remaining notes are on the crystal's structure and ground state.", "In an intermetallic compound, boride, carbide or silicide of a transition metal, the gap in r²SCAN can be too wide as well as too narrow."], "structure": {"cell": {"a": 7.022, "c": 7.298}, "sites": [["Ru", "4f", 0.156, 0.156, 0], ["In", "4c", 0, 0.5, 0], ["In", "8j", 0.3448, 0.3448, 0.2636]], "relaxed_in": "r²SCAN", "starting_structure": "a calculated one from the Materials Project"}, "values": {"electron_mass_mₑ": 1.2, "electron_masses_by_direction_mₑ": {"in the ab plane": 1.7, "along c": 0.79}, "electron_density_of_states_mass_mₑ": 1.8, "effective_density_of_conduction_states_at_300_K_per_cm3": 6.3e+19, "conduction_bottom_at": "near k = (0, 0, 0.4)", "distance_to_the_next_conduction_band_eV": 0.0, "hole_mass_mₑ": 0.43, "hole_masses_by_direction_mₑ": {"in the ab plane": 0.55, "along c": 0.29}, "hole_density_of_states_mass_mₑ": 1.1, "effective_density_of_valence_states_at_300_K_per_cm3": 3e+19, "valence_top_at": "near k = (0.46, 0.42, 0.5)", "distance_to_the_next_valence_band_eV": 0.0}, "ground_state": {"method": "r²SCAN", "program": "dft", "energy_above_hull_meV_per_atom": 0, "magnetic_order": "none"}, "notes_on_the_results": {"notes": ["The remaining notes are on the crystal's structure and ground state.", "The crystal's relaxation began in space group P-4n2 with 16 atoms in the primitive cell, and ended within 0.03 Å of the higher symmetry of space group P4_2/mnm."]}, "run_times": {"this_property": ["r²SCAN single point with band energies, 2 runs (16 atoms, 108 k-points): 13 s (bands at 2 k-points) and 27 s (bands at 24 k-points) on 4 vCPUs (AMD EPYC).", "r²SCAN single point with band energies, 5 runs (16 atoms, 108 k-points): from 14 s (bands at 145 k-points) to 55 s (bands at 245 k-points) on 16 vCPUs, summing to 3.0 min.", "BoltzTraP2, band interpolation and Boltzmann transport (16 atoms, 10 bands, 611 irreducible k-points): 12 s on 4 vCPUs (AMD EPYC).", "Together these used 51 vCPU-minutes."]}}